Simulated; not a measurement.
{"formula": "CuGaOS", "space_group": "P2_1/c", "property": "Seebeck coefficient against doping and temperature", "of": {"carriers": "holes"}, "method": {"name": "Boltzmann equation at a constant relaxation time, on HSE06's bands with spin–orbit coupling, as our own script fitted them to its levels and r²SCAN's", "program": "The DFT code and BoltzTraP2 26.3.1", "known_error": "In our tests on 16 doped crystals with gaps under 1 eV in r²SCAN, it missed 66 measured coefficients by 20 μV/K in the median, and nine in ten by under 70. Our checks add no k-points between the lines that a note describes, so a value can occasionally be off by several times what they show, above all where many bands cross near an edge, as in a supercell."}, "notes": ["Each mass is that of one parabolic band with as many holes and the same conductivity or Seebeck coefficient.", "While one sign of carrier conducts, the coefficient depends on how the relaxation time changes with energy, and not on its length. The second set of values has scattering in proportion to the density of states, which in doped crystals missed measurements by more, nearly always falling short, and sometimes had the wrong sign.", "Doping only moves the Fermi level in the static crystal's bands, which is crude at 10²¹ per cm³. Phonon drag and polarons are left out, and whether the crystal can be so doped or so heated isn't calculated.", "The remaining notes are on the crystal's structure and ground state.", "r²SCAN puts Cu's and Ag's filled d levels too high, so such a compound's gap is typically 0.6 to 1.1 eV too narrow, and can close."], "caution": "Some of these results are doubtful; see the notes after them.", "structure": {"cell": {"a": 8.685, "b": 5.255, "c": 5.884, "beta": 86.36}, "sites": [["Cu", "4e", 0.0231, 0.2452, 0.4938], ["Ga", "4e", 0.3911, 0.0846, 0.6725], ["O", "4e", 0.468, 0.1907, 0.3785], ["S", "4e", 0.1461, 0.5139, 0.2384]], "relaxed_in": "r²SCAN", "starting_structure": "a calculated one from the Open Quantum Materials Database"}, "values": {"net_doping_per_cm3": [1e+18, 1e+19, 1e+20, 1e+21], "seebeck_coefficient_microvolt_per_K": {"300 K": [686, 488, 295, 114], "600 K": [760, 561, 363, 167], "900 K": [785, 593, 395, 196]}, "seebeck_coefficient_with_scattering_by_density_of_states_microvolt_per_K": {"300 K": [625, 429, 245, 108], "600 K": [740, 542, 346, 163], "900 K": [502, 581, 387, 192]}, "seebeck_coefficient_by_axis_microvolt_per_K": {"best conducting": {"300 K": [698, 500, 304, 115], "600 K": [762, 564, 365, 166], "900 K": [789, 593, 395, 195]}, "second": {"300 K": [668, 470, 280, 113], "600 K": [755, 557, 360, 167], "900 K": [785, 592, 394, 196]}, "third": {"300 K": [695, 498, 302, 120], "600 K": [775, 577, 379, 186], "900 K": [654, 614, 418, 220]}}, "conductivity_over_relaxation_time_1e18_per_ohm_m_s": {"300 K": [0.016, 0.16, 1.6, 17], "600 K": [0.017, 0.17, 1.7, 17], "900 K": [0.017, 0.17, 1.7, 17]}, "conductivity_over_relaxation_time_by_axis_1e18_per_ohm_m_s": {"best conducting": {"300 K": [0.029, 0.29, 2.9, 32], "600 K": [0.031, 0.31, 3.1, 32], "900 K": [0.031, 0.31, 3.1, 31]}, "second": {"300 K": [0.019, 0.19, 1.9, 18], "600 K": [0.018, 0.18, 1.8, 18], "900 K": [0.018, 0.18, 1.8, 18]}, "third": {"300 K": [0.00062, 0.0062, 0.063, 0.67], "600 K": [0.00069, 0.0069, 0.07, 0.74], "900 K": [0.00083, 0.0076, 0.076, 0.8]}}, "undoped_seebeck_coefficient_microvolt_per_K": {"900 K": -516}, "undoped_seebeck_coefficient_with_scattering_by_density_of_states_microvolt_per_K": {"900 K": -715}, "undoped_seebeck_coefficient_by_axis_microvolt_per_K": {"best conducting": {"900 K": -668}, "second": {"900 K": -396}, "third": {"900 K": -472}}, "undoped_conductivity_over_relaxation_time_1e18_per_ohm_m_s": {"900 K": 0.0028}, "undoped_conductivity_over_relaxation_time_by_axis_1e18_per_ohm_m_s": {"best conducting": {"900 K": 0.003}, "second": {"900 K": 0.0028}, "third": {"900 K": 0.0026}}, "undoped_carriers_of_each_sign_per_cm3": {"900 K": 2.4e+16}, "fermi_level_below_the_valence_band_top_eV": {"300 K": [-0.13, -0.07, -0.01, 0.08], "600 K": [-0.33, -0.21, -0.09, 0.06], "900 K": [-0.53, -0.35, -0.17, 0.03]}, "conductivity_mass_in_electron_masses": {"300 K": [1.7, 1.7, 1.8, 1.7], "600 K": [1.7, 1.7, 1.7, 1.7], "900 K": [1.7, 1.7, 1.7, 1.7]}, "seebeck_mass_in_electron_masses": {"300 K": [4.5, 4.5, 4.5, 4.2], "600 K": [3.9, 3.9, 3.9, 3.6], "900 K": [3.4, 3.4, 3.3, 3.1]}, "highest_power_factor_over_relaxation_time_1e10_W_per_m_K2_s": {"300 K": 23, "600 K": 47, "900 K": 63}, "doping_at_that_power_factor_per_cm3": {"300 K": 6e+20, "600 K": 1e+21, "900 K": 1e+21}, "seebeck_coefficient_at_that_power_factor_microvolt_per_K": {"300 K": 150, "600 K": 167, "900 K": 196}, "gap_of_these_bands_eV": 1.33}, "ground_state": {"method": "r²SCAN", "program": "dft", "energy_above_hull_meV_per_atom": 90, "magnetic_order": "none"}, "notes_on_the_results": {"notes": ["The bands are r²SCAN's, corrected by a fit to HSE06's own levels at 38 k-points. Near the edges the fit misses a point that is left out of it by about 5 meV, on average.", "The bands have a gap of 1.33 eV, against a gap of 0.43 eV in r²SCAN with spin–orbit coupling.", "Within 0.3 eV of their top, the valence bands have maxima at Γ (one valley) and at the zone-boundary point k = (0.5, 0, 0) (one valley, 0.05 eV lower). Here k is in the reciprocal axes of the conventional cell. Valleys with a barrier of under 15 meV between them count as one. Where two bands cross, the interpolation can make the crossing look like a valley.", "The sums count the calculated bands' states within 1.2 eV of the band edges, with BoltzTraP2's limit on the Fermi function's argument (fd._FD_XMAX) set to 60. For the second set, our script finds the mean squared velocity at each energy in bins of 0.005 meV, on up to eight randomly shifted k-meshes.", "BoltzTraP2 interpolated the bands from 713 k-points that symmetry leaves distinct, and misses further points near the edges by about 1 meV. The crystal's lattice planes lie up to 8.7 Å apart, so each k-point near a band edge was put on a line of 12 across the zone, at right angles to those planes. As a check, the sums were repeated with lines of half as many, and with a Fourier series that is smoother from one line to the next, each time with other random shifts. That changes the given tables of Seebeck coefficients and conductivities by 4% or less, with a coefficient's size taken as at least 86 μV/K and at most 500.", "At 900 K and light doping, the undoped crystal's own electrons and holes shrink the second set's values. Those values then hang on the gap.", "The undoped values hang on the gap, and the coefficient above all on the assumption that electrons and holes have the same relaxation time. At 900 K they hold only for a perfect crystal, since a real one's defects can outnumber so few carriers. At 300 and 600 K so few carriers cross the gap that they aren't given.", "The values without an axis are for grains of all orientations side by side. In so low a symmetry the axes are the conductivity's principal ones, which are found anew at each doping and temperature. It can conduct under 5% as well along the third as it does at best, so the coefficient there is of little use, and a few carriers of the other sign can set it.", "The highest power factor is sought among the dopings of 10¹⁷ to 10²¹ per cm³ that give the coefficient the carriers' own sign, and leave the Fermi level within 0.5 eV of the gap. At 600 and 900 K it is still rising at one of those limits."]}, "run_times": {"this_property": ["r²SCAN+SOC single point with band energies, 14 runs (16 atoms, 72 k-points): from 22 s (bands at 5 k-points) to 80 s (bands at 80 k-points) on 16 vCPUs, summing to 11 min.", "Gaussian-process model of a hybrid's correction to the bands, 3 runs: 2 s each on 4 vCPUs (AMD EPYC), summing to 6 s.", "HSE06+SOC single point with band energies, 3 runs (16 atoms, 18 k-points, light settings): from 93 s to 1.9 min (both of those: bands at 9 k-points) on 32 vCPUs (AMD EPYC), summing to 5.3 min.", "BoltzTraP2, band interpolation and Boltzmann transport, 3 runs (16 atoms, 9 bands): from 15 s (461 irreducible k-points) to 18 s (713 irreducible k-points) on 4 vCPUs (Intel Xeon), summing to 49 s.", "BoltzTraP2, band interpolation and search for valleys (16 atoms, 9 bands, 320 irreducible k-points): 4 s on 4 vCPUs (Intel Xeon).", "Together these used 5.7 vCPU-hours."]}}